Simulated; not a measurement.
{"material": "amorphous MgO on InSb", "family": "amorphous insulators on silicon, germanium and other cubic channels", "design": {"channel": "InSb", "host": "Mg", "guest": null, "share": 0.1, "nitrogen": 0}, "what": "one periodic stack of amorphous MgO and InSb(001), with two interfaces", "formula": "In48Mg115O127Sb40", "method": "A stack is periodic, with two abrupt interfaces on InSb(001), and has no native oxide, interlayer, hydrogen or fixed charge. Both of the channel's faces end in In. The insulator has just enough extra anions to take the electrons of the faces' cut bonds. The insulator was melted and quenched between the faces by the learned potential PET-MAD, with every mass set to 25 u, under restraints that keep the channel whole, its back bonds free of anions, the anions apart and the film unpolarised. Then r²SCAN relaxed it for up to about eight steps at one k-point, with the channel's inner planes held, and lined up the two sides by the potentials at their atoms. The insulator's edges are medians over 6 cells of the glass alone, which PET-MAD quenched and r²SCAN relaxed. They are from PBE0 with 1/ε∞ of exact exchange, in one snapshot of PET-MAD's zero-point and 300 K vibrations. The channel's edges are HSE06's at r²SCAN's lattice, with the valence edge raised as spin–orbit coupling raises r²SCAN's. The code is our DFT code, but for the channel's lattice and spin–orbit shift and the glass's ε∞, which are VASP's.", "check_against_measurements": {"summary": "This method failed its check, against internal photoemission from one group on 12 channels and photoemission from seven groups on silicon. Between channels, a change in the insulator's conduction edge over the channel's valence edge was 0.68 eV off (root mean square), where 0.5 was allowed and predicting no change gives 0.70. A change of insulator was 0.69 eV off for electrons, against 0.64, and 0.87 for holes, against 0.92. Without silica, both were about twice as far off as predicting no change. Against internal photoemission, the conduction edges of insulators other than silica lay 0.5 eV too low on silicon, on average, and 0.5 eV too high on germanium. Barriers for holes were 0.7 eV too high on average, and Al₂O₃'s and HfO₂'s on silicon 0.9 to 2.3 eV too high. Nine of the alloy channels weren't compared, SiGe among them. The channel's gap, which the barrier for electrons subtracts, is unchecked, as are the density, the permittivity and the bonds.", "properties": {}}, "caveats": ["The potential feels no long-range field, and it sets where the ions near the interface end up, and so the interface's dipole. Melting eight pairs again in r²SCAN moved their mean barriers by up to 0.7 eV, and the standard errors leave that out.", "A stack has a gap if r²SCAN gives it over 0.3 eV at its one k-point. The others are averaged in, and the mean is unsound if they are the majority.", "By our own rule, a cell is partly crystallised if its cations' strongest Bragg peak is over half a perfect crystal's. Glassy ones have 0.15 to 0.4 of it, and some lie between.", "The hybrid's gaps of these glasses can miss those of real films by about 2 eV either way. Silica's is 9.9 eV against a measured 8.9 (Afanas'ev and Stesmans, 2000)."], "caution": "Some of these results are doubtful; see the notes after them.", "this_stack": {"electron_barrier_ev": 2.597, "hole_barrier_ev": 3.047, "r2scan_gap_at_one_k_point_ev": 1.007}, "mean_of_all_stacks": {"electron_barrier_ev": 2.729, "hole_barrier_ev": 2.915, "percent_with_a_gap": 90.0}, "partly_crystallised": false, "strongest_bragg_peak_of_the_cations": 0.153, "mean_atom_of_the_channel_faces": {"bonds_to_insulator_anions": 2.25, "bonds_to_insulator_cations": 0.938, "bonds_along_the_face": 0.0, "share_with_under_four_bonds": 0.062}, "largest_force_left_ev_angstrom": 0.069, "quench_ps": 13.8, "structure_from_learned_potential": {"lattice_angstrom": [[13.113, 0.0, 0.0], [0.0, 13.113, 0.0], [0.0, 0.0, 35.924]], "sites_fractional": [["In", 0.0243, 0.0224, 0.4405], ["In", 0.2377, 0.2187, 0.4573], ["In", 0.0626, 0.5177, 0.4717], ["In", 0.2325, 0.7723, 0.4509], ["In", 0.5174, 0.0308, 0.4635], ["In", 0.7128, 0.2793, 0.466], ["In", 0.4966, 0.5719, 0.4654], ["In", 0.7311, 0.721, 0.4488], ["Sb", 0.128, 0.3737, 0.4171], ["Sb", 0.387, 0.1278, 0.4105], ["Sb", 0.1235, 0.8792, 0.3976], ["Sb", 0.3711, 0.6483, 0.4095], ["Sb", 0.6075, 0.4086, 0.4172], ["Sb", 0.8587, 0.1432, 0.417], ["Sb", 0.6217, 0.8819, 0.4128], ["Sb", 0.8878, 0.6051, 0.415], ["In", 0.9959, 0.2514, 0.3678], ["In", 0.2617, 0.0089, 0.3627], ["In", 0.9863, 0.7377, 0.3641], ["In", 0.2499, 0.4996, 0.3672], ["In", 0.5082, 0.2618, 0.3666], ["In", 0.7539, 0.004, 0.367], ["In", 0.5075, 0.7598, 0.3639], ["In", 0.7524, 0.502, 0.3666], ["Sb", 0.125, 0.125, 0.3194], ["Sb", 0.375, 0.375, 0.3194], ["Sb", 0.125, 0.625, 0.3194], ["Sb", 0.375, 0.875, 0.3194], ["Sb", 0.625, 0.125, 0.3194], ["Sb", 0.875, 0.375, 0.3194], ["Sb", 0.625, 0.625, 0.3194], ["Sb", 0.875, 0.875, 0.3194], ["In", 0.0, 0.0, 0.2738], ["In", 0.25, 0.25, 0.2738], ["In", 0.0, 0.5, 0.2738], ["In", 0.25, 0.75, 0.2738], ["In", 0.5, 0.0, 0.2738], ["In", 0.75, 0.25, 0.2738], ["In", 0.5, 0.5, 0.2738], ["In", 0.75, 0.75, 0.2738], ["Sb", 0.125, 0.375, 0.2281], ["Sb", 0.375, 0.125, 0.2281], ["Sb", 0.125, 0.875, 0.2281], ["Sb", 0.375, 0.625, 0.2281], ["Sb", 0.625, 0.375, 0.2281], ["Sb", 0.875, 0.125, 0.2281], ["Sb", 0.625, 0.875, 0.2281], ["Sb", 0.875, 0.625, 0.2281], ["In", 0.0, 0.25, 0.1825], ["In", 0.25, 0.0, 0.1825], ["In", 0.0, 0.75, 0.1825], ["In", 0.25, 0.5, 0.1825], ["In", 0.5, 0.25, 0.1825], ["In", 0.75, 0.0, 0.1825], ["In", 0.5, 0.75, 0.1825], ["In", 0.75, 0.5, 0.1825], ["Sb", 0.125, 0.125, 0.1369], ["Sb", 0.375, 0.375, 0.1369], ["Sb", 0.125, 0.625, 0.1369], ["Sb", 0.375, 0.875, 0.1369], ["Sb", 0.625, 0.125, 0.1369], ["Sb", 0.875, 0.375, 0.1369], ["Sb", 0.625, 0.625, 0.1369], ["Sb", 0.875, 0.875, 0.1369], ["In", 0.9962, 0.0051, 0.0864], ["In", 0.2461, 0.252, 0.0918], ["In", 0.0081, 0.4925, 0.0906], ["In", 0.2463, 0.7563, 0.0935], ["In", 0.5062, 0.9921, 0.0909], ["In", 0.7633, 0.2378, 0.0908], ["In", 0.5048, 0.4988, 0.0915], ["In", 0.7528, 0.7472, 0.091], ["Sb", 0.1333, 0.3734, 0.0404], ["Sb", 0.3571, 0.1054, 0.0513], ["Sb", 0.1444, 0.8823, 0.0432], ["Sb", 0.3954, 0.6515, 0.0503], ["Sb", 0.6279, 0.3638, 0.0476], ["Sb", 0.8775, 0.1336, 0.0359], ["Sb", 0.6313, 0.8699, 0.0431], ["Sb", 0.889, 0.6251, 0.0443], ["In", 0.9999, 0.2789, 0.9814], ["In", 0.2792, 0.9998, 0.9858], ["In", 0.0656, 0.7101, 0.0067], ["In", 0.2703, 0.5277, 0.0111], ["In", 0.4984, 0.2145, 0.0131], ["In", 0.725, 0.0019, 0.9909], ["In", 0.4816, 0.7853, 0.9943], ["In", 0.8004, 0.4503, 0.0134], ["Mg", 0.8877, 0.4263, 0.8476], ["Mg", 0.0458, 0.5219, 0.7227], ["Mg", 0.8431, 0.4539, 0.5441], ["O", 0.1673, 0.5267, 0.8978], ["O", 0.8221, 0.8648, 0.7738], ["Mg", 0.6657, 0.827, 0.8956], ["O", 0.145, 0.6576, 0.475], ["O", 0.4713, 0.7102, 0.9438], ["Mg", 0.9151, 0.9747, 0.7878], ["Mg", 0.6615, 0.3331, 0.6268], ["Mg", 0.2372, 0.468, 0.7461], ["Mg", 0.5515, 0.8293, 0.5946], ["O", 0.195, 0.6692, 0.8248], ["O", 0.1554, 0.8678, 0.7062], ["O", 0.9622, 0.9241, 0.9051], ["O", 0.3992, 0.979, 0.8163], ["Mg", 0.0469, 0.5282, 0.5522], ["Mg", 0.7746, 0.641, 0.8734], ["O", 0.0698, 0.6329, 0.6885], ["Mg", 0.6501, 0.4168, 0.8847], ["O", 0.5365, 0.3452, 0.5215], ["Mg", 0.898, 0.8167, 0.9447], ["O", 0.7084, 0.632, 0.6504], ["O", 0.2837, 0.1346, 0.9517], ["O", 0.9644, 0.4169, 0.5748], ["O", 0.3336, 0.9565, 0.5742], ["O", 0.9978, 0.1232, 0.8543], ["O", 0.9149, 0.0842, 0.6707], ["Mg", 0.4067, 0.0281, 0.6192], ["Mg", 0.2181, 0.6002, 0.6809], ["O", 0.4206, 0.2638, 0.8108], ["Mg", 0.3089, 0.1137, 0.5443], ["O", 0.4053, 0.6843, 0.8764], ["O", 0.6023, 0.0813, 0.836], ["Mg", 0.2114, 0.8546, 0.6551], ["O", 0.5992, 0.1129, 0.983], ["O", 0.9084, 0.8429, 0.6933], ["Mg", 0.9276, 0.7684, 0.7916], ["O", 0.9755, 0.688, 0.6127], ["Mg", 0.3892, 0.9825, 0.7009], ["Mg", 0.363, 0.8483, 0.7882], ["Mg", 0.5736, 0.1736, 0.7276], ["O", 0.3475, 0.5411, 0.6536], ["O", 0.2216, 0.1456, 0.8793], ["O", 0.2853, 0.7344, 0.668], ["Mg", 0.1356, 0.8067, 0.8365], ["Mg", 0.0734, 0.3306, 0.6916], ["O", 0.2226, 0.8404, 0.507], ["Mg", 0.0932, 0.5982, 0.8548], ["O", 0.0251, 0.9168, 0.4867], ["Mg", 0.1983, 0.9893, 0.5975], ["Mg", 0.4635, 0.3841, 0.8484], ["O", 0.8709, 0.2264, 0.7323], ["O", 0.0555, 0.7288, 0.8793], ["O", 0.5394, 0.9843, 0.5947], ["O", 0.9918, 0.8802, 0.8242], ["O", 0.5297, 0.1352, 0.9073], ["O", 0.8095, 0.7528, 0.9097], ["O", 0.3538, 0.4107, 0.5764], ["Mg", 0.4383, 0.6601, 0.5515], ["Mg", 0.531, 0.6286, 0.899], ["Mg", 0.3959, 0.1898, 0.6869], ["O", 0.1412, 0.8455, 0.606], ["Mg", 0.2368, 0.2133, 0.618], ["O", 0.7248, 0.0927, 0.6306], ["Mg", 0.648, 0.6076, 0.7158], ["Mg", 0.3614, 0.0956, 0.7753], ["O", 0.8721, 0.9183, 0.6062], ["Mg", 0.0782, 0.7753, 0.5137], ["Mg", 0.6025, 0.2216, 0.9457], ["O", 0.6342, 0.6899, 0.8674], ["Mg", 0.7965, 0.8538, 0.5652], ["Mg", 0.4691, 0.9638, 0.5449], ["O", 0.6945, 0.1094, 0.709], ["O", 0.0309, 0.762, 0.9545], ["Mg", 0.294, 0.5302, 0.603], ["O", 0.7896, 0.778, 0.4979], ["Mg", 0.4667, 0.2253, 0.5043], ["Mg", 0.911, 0.8038, 0.8685], ["Mg", 0.783, 0.8448, 0.7218], ["O", 0.9265, 0.3212, 0.8863], ["O", 0.6106, 0.6644, 0.4923], ["O", 0.2182, 0.8766, 0.7934], ["Mg", 0.4035, 0.6009, 0.7518], ["Mg", 0.6628, 0.6327, 0.5471], ["O", 0.7086, 0.8997, 0.6738], ["Mg", 0.9758, 0.1165, 0.7193], ["Mg", 0.0776, 0.1641, 0.5663], ["O", 0.0246, 0.4727, 0.8426], ["Mg", 0.1419, 0.6892, 0.5959], ["O", 0.5887, 0.9513, 0.5076], ["O", 0.5284, 0.8671, 0.8758], ["O", 0.1055, 0.663, 0.5461], ["Mg", 0.6529, 0.7654, 0.6672], ["O", 0.4791, 0.2834, 0.7163], ["O", 0.1768, 0.4474, 0.6958], ["Mg", 0.9206, 0.1757, 0.8971], ["O", 0.613, 0.1577, 0.4819], ["Mg", 0.248, 0.0209, 0.9071], ["O", 0.1657, 0.0593, 0.5492], ["Mg", 0.7342, 0.8138, 0.8147], ["Mg", 0.1505, 0.6547, 0.7742], ["O", 0.1432, 0.5872, 0.9782], ["O", 0.7142, 0.1574, 0.5566], ["O", 0.1051, 0.1893, 0.708], ["O", 0.5235, 0.4797, 0.8977], ["Mg", 0.277, 0.7819, 0.7196], ["O", 0.8792, 0.5103, 0.6451], ["Mg", 0.3385, 0.6312, 0.8324], ["O", 0.1378, 0.1049, 0.6292], ["Mg", 0.232, 0.6044, 0.5217], ["O", 0.3296, 0.2862, 0.6526], ["O", 0.5017, 0.6437, 0.7152], ["O", 0.3904, 0.4581, 0.7326], ["Mg", 0.5513, 0.1958, 0.8044], ["Mg", 0.8236, 0.3766, 0.9198], ["O", 0.2337, 0.129, 0.8039], ["Mg", 0.4006, 0.8251, 0.9052], ["Mg", 0.8896, 0.894, 0.5048], ["O", 0.0453, 0.7527, 0.7603], ["O", 0.3865, 0.9785, 0.907], ["O", 0.2438, 0.7545, 0.9245], ["O", 0.3078, 0.1027, 0.722], ["O", 0.4266, 0.0788, 0.5121], ["O", 0.8258, 0.0915, 0.7992], ["O", 0.4255, 0.7065, 0.7942], ["O", 0.7638, 0.9036, 0.86], ["O", 0.9583, 0.4076, 0.72], ["Mg", 0.834, 0.6283, 0.6143], ["Mg", 0.3866, 0.3302, 0.7624], ["O", 0.5061, 0.0917, 0.7645], ["Mg", 0.2502, 0.9929, 0.8281], ["Mg", 0.5376, 0.7753, 0.7478], ["O", 0.848, 0.3393, 0.8057], ["Mg", 0.6914, 0.0589, 0.5171], ["O", 0.8431, 0.7089, 0.8307], ["O", 0.6525, 0.2457, 0.7681], ["Mg", 0.5445, 0.9809, 0.797], ["O", 0.7965, 0.592, 0.5614], ["Mg", 0.3064, 0.8206, 0.5545], ["O", 0.1109, 0.5115, 0.7705], ["O", 0.6956, 0.4663, 0.7187], ["O", 0.3269, 0.5003, 0.9538], ["Mg", 0.1608, 0.1962, 0.928], ["Mg", 0.121, 0.6627, 0.9263], ["Mg", 0.824, 0.0547, 0.5864], ["O", 0.4038, 0.8599, 0.7344], ["O", 0.1617, 0.4686, 0.5203], ["Mg", 0.3217, 0.4141, 0.6801], ["Mg", 0.7042, 0.3435, 0.8006], ["O", 0.0154, 0.3105, 0.6426], ["O", 0.0461, 0.2568, 0.7936], ["O", 0.9368, 0.1611, 0.5834], ["O", 0.0107, 0.1548, 0.9419], ["O", 0.9418, 0.8007, 0.5439], ["O", 0.2365, 0.3312, 0.7667], ["Mg", 0.2466, 0.3568, 0.5407], ["Mg", 0.7464, 0.0384, 0.8402], ["O", 0.1464, 0.0932, 0.4682], ["O", 0.2982, 0.6656, 0.5719], ["Mg", 0.013, 0.575, 0.6435], ["Mg", 0.6118, 0.8091, 0.5157], ["Mg", 0.4337, 0.4088, 0.9326], ["Mg", 0.123, 0.8485, 0.9164], ["O", 0.8052, 0.9799, 0.5354], ["Mg", 0.7899, 0.1676, 0.6723], ["O", 0.8625, 0.9562, 0.9643], ["Mg", 0.9996, 0.1605, 0.6366], ["Mg", 0.3039, 0.2376, 0.8451], ["O", 0.6696, 0.7776, 0.5661], ["O", 0.1777, 0.3299, 0.8511], ["Mg", 0.4661, 0.4561, 0.5443], ["O", 0.5445, 0.5685, 0.5708], ["Mg", 0.6348, 0.0252, 0.6686], ["O", 0.4864, 0.0705, 0.6722], ["Mg", 0.179, 0.4648, 0.9468], ["O", 0.3697, 0.325, 0.8897], ["Mg", 0.3947, 0.1986, 0.923], ["O", 0.2933, 0.9808, 0.6552], ["Mg", 0.838, 0.2483, 0.5574], ["Mg", 0.6146, 0.1181, 0.5961], ["Mg", 0.9163, 0.1993, 0.8182], ["Mg", 0.1908, 0.0754, 0.6841], ["O", 0.3592, 0.4843, 0.8312], ["Mg", 0.7618, 0.15, 0.7552], ["O", 0.7626, 0.3594, 0.586], ["Mg", 0.8533, 0.9432, 0.6591], ["O", 0.3089, 0.2501, 0.5089], ["Mg", 0.1075, 0.9016, 0.7576], ["O", 0.7855, 0.114, 0.8861], ["Mg", 0.0292, 0.982, 0.8618], ["O", 0.3573, 0.1584, 0.5935], ["Mg", 0.5206, 0.0056, 0.9437], ["O", 0.776, 0.3201, 0.6622], ["Mg", 0.1221, 0.1875, 0.8375], ["O", 0.5913, 0.8401, 0.7954], ["O", 0.6116, 0.3243, 0.8426], ["O", 0.9442, 0.5423, 0.5099], ["Mg", 0.58, 0.5851, 0.6239], ["O", 0.4652, 0.8051, 0.5469], ["O", 0.4229, 0.9265, 0.9791], ["O", 0.6926, 0.3029, 0.9164], ["Mg", 0.0856, 0.3844, 0.6035], ["O", 0.782, 0.4871, 0.8809], ["Mg", 0.8163, 0.3589, 0.7119], ["O", 0.171, 0.9311, 0.8693], ["Mg", 0.7991, 0.9768, 0.9106], ["Mg", 0.8839, 0.3751, 0.6224], ["Mg", 0.4194, 0.672, 0.6674], ["Mg", 0.6501, 0.2997, 0.5518], ["Mg", 0.9879, 0.8283, 0.5964], ["Mg", 0.7408, 0.4902, 0.6645], ["O", 0.6628, 0.9438, 0.9373], ["O", 0.153, 0.9714, 0.9482], ["Mg", 0.6515, 0.1908, 0.8773], ["Mg", 0.5448, 0.4151, 0.7033], ["O", 0.5626, 0.2595, 0.5987], ["Mg", 0.4874, 0.0099, 0.8684], ["Mg", 0.8796, 0.6724, 0.5257], ["Mg", 0.5231, 0.7582, 0.8377], ["O", 0.1121, 0.3373, 0.9379], ["O", 0.7836, 0.3295, 0.5142], ["O", 0.397, 0.5631, 0.5113], ["O", 0.1382, 0.5313, 0.6114], ["O", 0.6722, 0.7466, 0.7233], ["O", 0.5271, 0.7319, 0.6358], ["Mg", 0.1222, 0.3933, 0.805], ["O", 0.2623, 0.637, 0.7376], ["O", 0.1633, 0.2819, 0.5775], ["O", 0.5926, 0.451, 0.6513], ["Mg", 0.0661, 0.3837, 0.8853], ["Mg", 0.3383, 0.6427, 0.9273], ["Mg", 0.1658, 0.199, 0.7593], ["Mg", 0.1543, 0.9801, 0.5044], ["O", 0.0243, 0.0238, 0.757], ["O", 0.8774, 0.3814, 0.9705], ["Mg", 0.0287, 0.7708, 0.705], ["Mg", 0.9468, 0.3257, 0.7638], ["Mg", 0.4199, 0.2928, 0.6046], ["Mg", 0.2702, 0.4358, 0.8704], ["Mg", 0.0038, 0.0068, 0.9516], ["O", 0.4735, 0.2873, 0.9611]]}, "structure_after_r2scan": {"lattice_angstrom": [[13.113, 0.0, 0.0], [0.0, 13.113, 0.0], [0.0, 0.0, 35.924]], "sites_fractional": [["In", 0.0157, 0.0165, 0.4403], ["In", 0.2299, 0.2112, 0.4569], ["In", 0.0554, 0.5094, 0.471], ["In", 0.2248, 0.7657, 0.4504], ["In", 0.5072, 0.0226, 0.4627], ["In", 0.7035, 0.2679, 0.4655], ["In", 0.4899, 0.5616, 0.4648], ["In", 0.7226, 0.7142, 0.4493], ["Sb", 0.1262, 0.3691, 0.4164], ["Sb", 0.3811, 0.1252, 0.4101], ["Sb", 0.1182, 0.8761, 0.3969], ["Sb", 0.3681, 0.6465, 0.4095], ["Sb", 0.6041, 0.4023, 0.4168], ["Sb", 0.854, 0.1406, 0.4164], ["Sb", 0.6194, 0.8781, 0.4127], ["Sb", 0.8815, 0.6023, 0.4147], ["In", 0.994, 0.2496, 0.3679], ["In", 0.2581, 0.0056, 0.3626], ["In", 0.9818, 0.7338, 0.3639], ["In", 0.2484, 0.4973, 0.3676], ["In", 0.5044, 0.2582, 0.3666], ["In", 0.751, 0.0005, 0.3669], ["In", 0.505, 0.7571, 0.3638], ["In", 0.7484, 0.4983, 0.3664], ["Sb", 0.125, 0.125, 0.3194], ["Sb", 0.375, 0.375, 0.3194], ["Sb", 0.125, 0.625, 0.3194], ["Sb", 0.375, 0.875, 0.3194], ["Sb", 0.625, 0.125, 0.3194], ["Sb", 0.875, 0.375, 0.3194], ["Sb", 0.625, 0.625, 0.3194], ["Sb", 0.875, 0.875, 0.3194], ["In", 0.0, 0.0, 0.2738], ["In", 0.25, 0.25, 0.2738], ["In", 0.0, 0.5, 0.2738], ["In", 0.25, 0.75, 0.2738], ["In", 0.5, 0.0, 0.2738], ["In", 0.75, 0.25, 0.2738], ["In", 0.5, 0.5, 0.2738], ["In", 0.75, 0.75, 0.2738], ["Sb", 0.125, 0.375, 0.2281], ["Sb", 0.375, 0.125, 0.2281], ["Sb", 0.125, 0.875, 0.2281], ["Sb", 0.375, 0.625, 0.2281], ["Sb", 0.625, 0.375, 0.2281], ["Sb", 0.875, 0.125, 0.2281], ["Sb", 0.625, 0.875, 0.2281], ["Sb", 0.875, 0.625, 0.2281], ["In", 0.0, 0.25, 0.1825], ["In", 0.25, 0.0, 0.1825], ["In", 0.0, 0.75, 0.1825], ["In", 0.25, 0.5, 0.1825], ["In", 0.5, 0.25, 0.1825], ["In", 0.75, 0.0, 0.1825], ["In", 0.5, 0.75, 0.1825], ["In", 0.75, 0.5, 0.1825], ["Sb", 0.125, 0.125, 0.1369], ["Sb", 0.375, 0.375, 0.1369], ["Sb", 0.125, 0.625, 0.1369], ["Sb", 0.375, 0.875, 0.1369], ["Sb", 0.625, 0.125, 0.1369], ["Sb", 0.875, 0.375, 0.1369], ["Sb", 0.625, 0.625, 0.1369], ["Sb", 0.875, 0.875, 0.1369], ["In", 0.9959, 0.004, 0.0861], ["In", 0.2481, 0.2493, 0.0914], ["In", 0.0093, 0.49, 0.0905], ["In", 0.2471, 0.7555, 0.0929], ["In", 0.5047, 0.9925, 0.0909], ["In", 0.7613, 0.2395, 0.0903], ["In", 0.5041, 0.499, 0.0917], ["In", 0.7529, 0.7467, 0.0906], ["Sb", 0.1282, 0.3652, 0.04], ["Sb", 0.3515, 0.0981, 0.0503], ["Sb", 0.1407, 0.8789, 0.0421], ["Sb", 0.3901, 0.6448, 0.049], ["Sb", 0.6223, 0.3627, 0.0467], ["Sb", 0.8714, 0.128, 0.0355], ["Sb", 0.6258, 0.8653, 0.0433], ["Sb", 0.8858, 0.6207, 0.0444], ["In", 0.991, 0.2699, 0.9808], ["In", 0.2706, 0.9904, 0.9836], ["In", 0.0586, 0.7057, 0.0062], ["In", 0.261, 0.5207, 0.0109], ["In", 0.4938, 0.2106, 0.0138], ["In", 0.717, 0.9947, 0.9902], ["In", 0.4764, 0.7789, 0.994], ["In", 0.7943, 0.4491, 0.0128], ["Mg", 0.8753, 0.4142, 0.8482], ["Mg", 0.0333, 0.5118, 0.7219], ["Mg", 0.8323, 0.4428, 0.5426], ["O", 0.1501, 0.5147, 0.898], ["O", 0.8089, 0.8511, 0.773], ["Mg", 0.6544, 0.8183, 0.8953], ["O", 0.1386, 0.6491, 0.4733], ["O", 0.4625, 0.7047, 0.9435], ["Mg", 0.8997, 0.9619, 0.7871], ["Mg", 0.6489, 0.3247, 0.6258], ["Mg", 0.2237, 0.456, 0.7456], ["Mg", 0.54, 0.8191, 0.5942], ["O", 0.1812, 0.6587, 0.8246], ["O", 0.141, 0.8577, 0.7051], ["O", 0.9494, 0.9141, 0.9044], ["O", 0.3849, 0.9673, 0.8162], ["Mg", 0.0375, 0.5139, 0.5512], ["Mg", 0.7613, 0.6307, 0.8733], ["O", 0.058, 0.6223, 0.6872], ["Mg", 0.6381, 0.4068, 0.8851], ["O", 0.5281, 0.3358, 0.5194], ["Mg", 0.8859, 0.8068, 0.9445], ["O", 0.6994, 0.6241, 0.6448], ["O", 0.2707, 0.1261, 0.9511], ["O", 0.9515, 0.4027, 0.5733], ["O", 0.322, 0.9469, 0.573], ["O", 0.9845, 0.1133, 0.8536], ["O", 0.9002, 0.0726, 0.6706], ["Mg", 0.3943, 0.0183, 0.6179], ["Mg", 0.2066, 0.5909, 0.6812], ["O", 0.4083, 0.2588, 0.8112], ["Mg", 0.2971, 0.1041, 0.5435], ["O", 0.3934, 0.6778, 0.8764], ["O", 0.5878, 0.0722, 0.8362], ["Mg", 0.1981, 0.842, 0.6539], ["O", 0.592, 0.1068, 0.9834], ["O", 0.8935, 0.8301, 0.6918], ["Mg", 0.9144, 0.7558, 0.7911], ["O", 0.9658, 0.6759, 0.6111], ["Mg", 0.3729, 0.9707, 0.6988], ["Mg", 0.3488, 0.8376, 0.7877], ["Mg", 0.5599, 0.1644, 0.7284], ["O", 0.3333, 0.5308, 0.6528], ["O", 0.2076, 0.1356, 0.8783], ["O", 0.2746, 0.7248, 0.6682], ["Mg", 0.1217, 0.7963, 0.8358], ["Mg", 0.0597, 0.32, 0.6911], ["O", 0.2138, 0.8316, 0.5063], ["Mg", 0.0785, 0.5883, 0.8545], ["O", 0.017, 0.9087, 0.4851], ["Mg", 0.1879, 0.9787, 0.597], ["Mg", 0.4504, 0.3755, 0.8489], ["O", 0.8569, 0.2166, 0.7325], ["O", 0.042, 0.7189, 0.8791], ["O", 0.5273, 0.9739, 0.5933], ["O", 0.978, 0.8689, 0.8236], ["O", 0.5182, 0.1262, 0.9079], ["O", 0.7962, 0.743, 0.9096], ["O", 0.3436, 0.4011, 0.5751], ["Mg", 0.426, 0.6486, 0.5511], ["Mg", 0.5189, 0.6197, 0.8983], ["Mg", 0.3834, 0.1787, 0.6859], ["O", 0.1305, 0.8334, 0.6043], ["Mg", 0.225, 0.2041, 0.6175], ["O", 0.7115, 0.0795, 0.6299], ["Mg", 0.632, 0.5948, 0.721], ["Mg", 0.3457, 0.0808, 0.7734], ["O", 0.8585, 0.9065, 0.6053], ["Mg", 0.0701, 0.7662, 0.5126], ["Mg", 0.5916, 0.2142, 0.9459], ["O", 0.6215, 0.6805, 0.8662], ["Mg", 0.7853, 0.8421, 0.5634], ["Mg", 0.4558, 0.9544, 0.5441], ["O", 0.6787, 0.0991, 0.7085], ["O", 0.019, 0.753, 0.9542], ["Mg", 0.2806, 0.5183, 0.6023], ["O", 0.7902, 0.7645, 0.4968], ["Mg", 0.4561, 0.2155, 0.5037], ["Mg", 0.8978, 0.7932, 0.868], ["Mg", 0.7699, 0.8325, 0.7211], ["O", 0.9159, 0.3137, 0.8878], ["O", 0.6028, 0.6573, 0.4907], ["O", 0.2037, 0.8662, 0.7924], ["Mg", 0.3886, 0.5909, 0.7519], ["Mg", 0.6548, 0.6246, 0.5458], ["O", 0.6933, 0.8873, 0.6733], ["Mg", 0.961, 0.1063, 0.7192], ["Mg", 0.067, 0.1509, 0.5685], ["O", 0.0105, 0.463, 0.842], ["Mg", 0.1271, 0.6765, 0.5937], ["O", 0.5757, 0.9414, 0.5066], ["O", 0.5178, 0.8597, 0.8758], ["O", 0.0931, 0.6503, 0.5437], ["Mg", 0.6427, 0.7507, 0.6662], ["O", 0.4662, 0.2727, 0.7152], ["O", 0.1637, 0.4369, 0.6952], ["Mg", 0.9085, 0.1677, 0.8964], ["O", 0.6035, 0.1476, 0.4812], ["Mg", 0.2343, 0.0111, 0.9058], ["O", 0.1542, 0.0492, 0.5485], ["Mg", 0.7207, 0.8032, 0.8142], ["Mg", 0.1372, 0.6432, 0.7739], ["O", 0.1329, 0.58, 0.9785], ["O", 0.7029, 0.1461, 0.5558], ["O", 0.0907, 0.1775, 0.707], ["O", 0.512, 0.4708, 0.898], ["Mg", 0.2622, 0.7723, 0.7195], ["O", 0.8673, 0.4991, 0.6442], ["Mg", 0.3252, 0.6229, 0.8329], ["O", 0.1224, 0.0968, 0.6269], ["Mg", 0.2223, 0.5933, 0.5203], ["O", 0.3177, 0.2766, 0.6519], ["O", 0.4878, 0.6336, 0.7158], ["O", 0.3768, 0.4481, 0.7324], ["Mg", 0.5361, 0.1866, 0.8048], ["Mg", 0.812, 0.3682, 0.9206], ["O", 0.2209, 0.1186, 0.8027], ["Mg", 0.3916, 0.8174, 0.9054], ["Mg", 0.8826, 0.8842, 0.5041], ["O", 0.0315, 0.7405, 0.7594], ["O", 0.3731, 0.9694, 0.9077], ["O", 0.2306, 0.744, 0.9253], ["O", 0.2938, 0.0906, 0.7202], ["O", 0.4151, 0.0695, 0.5109], ["O", 0.8105, 0.0787, 0.7984], ["O", 0.4115, 0.6971, 0.7941], ["O", 0.752, 0.8935, 0.8593], ["O", 0.9455, 0.3974, 0.7196], ["Mg", 0.8245, 0.6161, 0.6123], ["Mg", 0.3739, 0.3197, 0.762], ["O", 0.4907, 0.0829, 0.7649], ["Mg", 0.2354, 0.9826, 0.8271], ["Mg", 0.5237, 0.7673, 0.747], ["O", 0.8357, 0.3262, 0.8065], ["Mg", 0.6801, 0.0475, 0.5164], ["O", 0.8296, 0.6973, 0.8301], ["O", 0.6387, 0.2354, 0.7685], ["Mg", 0.5302, 0.972, 0.7972], ["O", 0.7883, 0.5822, 0.5594], ["Mg", 0.2939, 0.8104, 0.5545], ["O", 0.0979, 0.5004, 0.7699], ["O", 0.6831, 0.4565, 0.7178], ["O", 0.3154, 0.4935, 0.9534], ["Mg", 0.1491, 0.1877, 0.9273], ["Mg", 0.1079, 0.6523, 0.9262], ["Mg", 0.8114, 0.0433, 0.5855], ["O", 0.3891, 0.8515, 0.7338], ["O", 0.1527, 0.458, 0.5184], ["Mg", 0.3088, 0.4042, 0.6797], ["Mg", 0.6924, 0.3297, 0.8018], ["O", 0.0012, 0.2997, 0.6423], ["O", 0.0331, 0.2461, 0.7926], ["O", 0.9239, 0.15, 0.5836], ["O", 0.9989, 0.1457, 0.9411], ["O", 0.9359, 0.7926, 0.5434], ["O", 0.2244, 0.3196, 0.7662], ["Mg", 0.2352, 0.3464, 0.54], ["Mg", 0.7319, 0.0284, 0.8401], ["O", 0.1407, 0.0841, 0.4668], ["O", 0.2857, 0.6537, 0.5708], ["Mg", 0.0017, 0.5632, 0.6424], ["Mg", 0.5896, 0.7991, 0.5157], ["Mg", 0.4214, 0.4004, 0.9328], ["Mg", 0.1109, 0.838, 0.9159], ["O", 0.7947, 0.9689, 0.5339], ["Mg", 0.7745, 0.1556, 0.6715], ["O", 0.8533, 0.9469, 0.9644], ["Mg", 0.9844, 0.1502, 0.637], ["Mg", 0.291, 0.2285, 0.8444], ["O", 0.6566, 0.7687, 0.5643], ["O", 0.1643, 0.3207, 0.8508], ["Mg", 0.4563, 0.4454, 0.543], ["O", 0.5356, 0.5588, 0.5688], ["Mg", 0.62, 0.0133, 0.668], ["O", 0.4708, 0.0578, 0.6701], ["Mg", 0.1673, 0.456, 0.9474], ["O", 0.3564, 0.3156, 0.8902], ["Mg", 0.3834, 0.1904, 0.9236], ["O", 0.2762, 0.9706, 0.653], ["Mg", 0.8271, 0.238, 0.557], ["Mg", 0.6027, 0.1078, 0.5953], ["Mg", 0.904, 0.1847, 0.8161], ["Mg", 0.1756, 0.0641, 0.683], ["O", 0.3465, 0.4765, 0.8323], ["Mg", 0.7474, 0.1398, 0.7546], ["O", 0.7496, 0.3495, 0.585], ["Mg", 0.8375, 0.9317, 0.6581], ["O", 0.2996, 0.2411, 0.5084], ["Mg", 0.0925, 0.8904, 0.7566], ["O", 0.7734, 0.1049, 0.8854], ["Mg", 0.0156, 0.9717, 0.861], ["O", 0.3447, 0.1487, 0.5927], ["Mg", 0.513, 0.9988, 0.9444], ["O", 0.7623, 0.3081, 0.6612], ["Mg", 0.1089, 0.1784, 0.8368], ["O", 0.5777, 0.8314, 0.7947], ["O", 0.5988, 0.3138, 0.8433], ["O", 0.9355, 0.5296, 0.5083], ["Mg", 0.5689, 0.5752, 0.622], ["O", 0.4518, 0.7939, 0.5458], ["O", 0.4161, 0.919, 0.979], ["O", 0.6823, 0.2936, 0.9166], ["Mg", 0.0713, 0.3711, 0.6028], ["O", 0.7697, 0.4779, 0.8812], ["Mg", 0.8043, 0.3487, 0.7103], ["O", 0.1575, 0.9203, 0.8684], ["Mg", 0.7894, 0.9675, 0.91], ["Mg", 0.87, 0.364, 0.6217], ["Mg", 0.4074, 0.66, 0.6671], ["Mg", 0.6392, 0.2889, 0.5507], ["Mg", 0.9761, 0.8179, 0.5962], ["Mg", 0.7278, 0.4861, 0.6637], ["O", 0.6536, 0.9355, 0.9374], ["O", 0.1413, 0.9616, 0.9473], ["Mg", 0.6392, 0.1816, 0.8775], ["Mg", 0.5336, 0.4036, 0.702], ["O", 0.5506, 0.2496, 0.5974], ["Mg", 0.4739, 0.0014, 0.8689], ["Mg", 0.8766, 0.6614, 0.5254], ["Mg", 0.5093, 0.7509, 0.8376], ["O", 0.1012, 0.3282, 0.9384], ["O", 0.7734, 0.3179, 0.5133], ["O", 0.3885, 0.5534, 0.5099], ["O", 0.1243, 0.5177, 0.6086], ["O", 0.6599, 0.7338, 0.7229], ["O", 0.5145, 0.7193, 0.6351], ["Mg", 0.1081, 0.3833, 0.8047], ["O", 0.2487, 0.6272, 0.7372], ["O", 0.1521, 0.2719, 0.5768], ["O", 0.5806, 0.4427, 0.6502], ["Mg", 0.054, 0.377, 0.8857], ["Mg", 0.3284, 0.6365, 0.9284], ["Mg", 0.152, 0.1896, 0.7585], ["Mg", 0.1457, 0.9716, 0.5035], ["O", 0.0082, 0.0116, 0.7564], ["O", 0.8692, 0.375, 0.9708], ["Mg", 0.0143, 0.7594, 0.7039], ["Mg", 0.9322, 0.3171, 0.7637], ["Mg", 0.4079, 0.2828, 0.6037], ["Mg", 0.2567, 0.4257, 0.8706], ["Mg", 0.993, 0.9979, 0.9507], ["O", 0.4628, 0.2794, 0.9614]]}, "definitions": "The barrier for holes is the channel's valence edge less the insulator's, and that for electrons is the insulator's conduction edge less the channel's. By our own rule, the glass's valence edge passes over one filled level for every 20 anions, which in oxides usually puts it 0.2 to 0.7 eV under the highest, and with nitrogen can put it further. Its conduction edge passes over up to as many empty levels that are spread over fewer than ten atoms.", "notes_on_the_results": {"caveats": ["The channel has next to no gap in this calculation, and any that the real one has would lower the barrier for electrons."]}, "run_times": ["r²SCAN and HSE06 on the channel's crystal in our DFT code (8 atoms): 59 s on 16 vCPUs (AMD EPYC).", "melt, quench and vibrations of the glass with PET-MAD, 6 runs (132 atoms): 2,167 to 2,276 s each on 4 vCPUs (AMD EPYC).", "r²SCAN relaxation of the glass in our DFT code, 6 runs (132 atoms): 111 to 925 s each on 16 vCPUs (AMD EPYC, Intel Xeon).", "levels of the glass in our DFT code, once with HSE06 and twice with dielectric-dependent PBE0, 6 runs (132 atoms): 323 to 548 s each on 16 vCPUs (AMD EPYC).", "melt and quench of the insulator on the channel with PET-MAD, 10 runs (330 atoms): 804 to 3,514 s each on 16 vCPUs (AMD EPYC, Intel Xeon).", "r²SCAN relaxation of the stack in our DFT code, 10 runs (330 atoms): 360 to 1,215 s each on 16 vCPUs (AMD EPYC, Intel Xeon)."]}